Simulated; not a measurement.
{"material": "amorphous SiO₂/largely crystalline HfO₂ with an oxide layer of 50% B and 50% Y", "family": "dipole layers between amorphous silica and largely crystalline hafnia", "design": {"dopant": "B", "codopant": "Y", "share": 50}, "added_cations_1e14_per_cm2": {"B": 3.63, "Y": 3.63}, "method": "Learned potentials made this structure. NEP89 quenched the two films, and PET-MAD relaxed them, and then, with every mass set to 25 u, melted the middle of the stack at 5000 K, held it at 3200 K for 4.5 ps, cooled it to 1400 K in 9 ps and then to 100 K, and relaxed it. r²SCAN at 500 eV (PAW, Γ point, dipole correction) then relaxed it for up to 12 steps, towards 0.12 eV/Å. Atoms tagged 0 stayed where the potentials put them, and those tagged 2 moved as one body. The undoped stacks' and crystalline oxides' values were calculated beforehand in the DFT code, with the same PAW files. A threshold shift is the vacuum step of a blank, which is the same stack with a layer of HfO₂, less this stack's.", "check_against_measurements": "This method missed its check: for six elements, differences between mean shifts were 0.32 V off, where 0.25 was allowed and predicting no change gives 0.44. That supports a large change's direction, and not its size. The other quantities are unchecked. No measured shift was compared for B. Measured with Y alone, in other stacks: −0.14 V for 0.1 nm of its oxide, and −0.22 V for 0.7 nm (Zheng et al., IEEE Transactions on Electron Devices, 2022).", "limits": "There is no silicon channel, gate metal or fixed charge, and the layer was put at the interface by hand. The potentials have no explicit long-range electrostatics. PET-MAD's energies favour large dipoles more than r²SCAN's do, so it probably exaggerates differences between layers. The slab's free faces can set its gap. The melt's height is fixed by an assumed volume for each oxide, which the added thickness mostly repeats.", "note": "This is one small glass. Its step scatters from glass to glass by 0.6 to 1.2 V, depending on the layer, so only the mean of many is a prediction. A state's shares are as the DFT code divides it among the atoms, and another division would give other shares.", "zero_of_the_shifts": "The blank only adds HfO₂ to HfO₂, which should shift nothing, yet its vacuum step lies 0.26 ± 0.05 V from that of the stack with no layer, for an unknown cause. So the zero of these shifts is unsure by about that much, and those from the blank were mostly more negative than the measured ones. This layer's mean shift is negative from the blank and positive from the stack with no layer, so the calculation doesn't show which way it moves a threshold.", "threshold_shift_of_all_cells_V": {"mean": -0.194, "standard_error": 0.08, "cells": 128, "mean_from_the_stack_with_no_layer": 0.071}, "r2SCAN": {"vacuum_step_hafnia_less_silica_eV": -1.162, "slab_gap_eV": 3.986, "highest_filled_state_shares": {"Si": 0.0, "O": 0.94, "Hf": 0.02, "Y": 0.01, "B": 0.02}, "lowest_empty_state_shares": {"Si": 0.0, "O": 0.42, "Hf": 0.54, "Y": 0.05, "B": 0.0}, "threshold_shift_V": -0.751, "largest_force_left_eV_per_angstrom": 0.119, "dopants": {"B": {"effective_coordination_number": 3.18, "oxygen_bond_angstrom": 1.398, "share_of_its_oxygens_on_Si": 0.31, "share_of_its_oxygens_on_Hf": 0.62}, "Y": {"effective_coordination_number": 5.27, "oxygen_bond_angstrom": 2.309, "share_of_its_oxygens_on_Si": 0.19, "share_of_its_oxygens_on_Hf": 0.81}}, "Si_O_Si_bridges": 44, "oxygens_on_one_Si": 8, "O_O_bonds": 0}, "structure_from_the_learned_potentials": {"cell_angstrom": [10.5, 10.5, 29.0], "elements": "Si Si O O O O Si Si O Si Si Si O O Si O O O O O Si Si Si O Si Si O O Si Si O Si O O O O O Si Si O O O O O O O O O O O Si O Si O O O Si O O O Si O O O O O O O O Si Si O O O O O O O O Hf Hf O Hf Hf O O Hf O O Hf Hf O O O Hf O O O O O O O Hf O O Hf Hf Hf Hf O O Hf Hf O O O Hf Hf O O O O O O Hf O O Hf Hf O O O O Hf O O Hf O O O Hf O Hf O Y O B O B O Y O O O O O B Y O Y O O B O", "tags": "01010001011101111101010101100000111011110001101110110101101000011001101012222211222222211221121212121111111222211221222111212212121221111122111111111111111111111111", "positions_angstrom": [[0.085, 1.847, 6.389], [1.071, 8.173, 9.457], [5.733, 1.923, 9.051], [1.564, 1.766, 10.921], [9.48, 2.924, 5.758], [9.494, 8.159, 6.329], [8.336, 3.964, 6.384], [2.516, 8.952, 12.1], [6.788, 7.422, 6.099], [2.831, 2.708, 11.344], [6.783, 1.418, 10.138], [3.632, 0.706, 13.54], [6.843, 3.628, 5.81], [2.689, 7.609, 12.971], [5.248, 9.119, 10.762], [2.263, 4.064, 12.08], [5.869, 8.356, 12.074], [9.725, 0.633, 11.639], [8.656, 5.58, 6.28], [3.76, 9.541, 11.192], [0.212, 9.227, 6.68], [0.033, 2.012, 11.402], [4.4, 2.756, 8.656], [7.807, 2.29, 13.85], [8.275, 7.118, 6.761], [8.811, 7.494, 9.838], [1.373, 8.849, 10.904], [4.267, 8.167, 5.317], [3.259, 9.254, 6.068], [3.869, 7.798, 8.436], [1.657, 8.867, 5.956], [5.261, 3.991, 6.071], [5.612, 3.672, 13.628], [8.233, 6.496, 10.979], [1.088, 0.092, 16.884], [4.216, 2.88, 5.446], [2.386, 10.195, 13.177], [6.235, 9.318, 13.325], [8.84, 5.763, 12.279], [3.643, 3.185, 10.022], [1.594, 2.156, 5.84], [10.28, 0.24, 6.193], [2.362, 7.375, 8.864], [5.016, 8.047, 9.572], [9.844, 8.715, 12.879], [8.092, 7.309, 8.381], [8.229, 1.54, 9.396], [3.732, 1.857, 12.377], [6.729, 2.367, 11.487], [3.715, 9.208, 7.638], [6.966, 3.228, 12.853], [8.676, 8.985, 10.514], [5.203, 6.975, 5.996], [7.846, 4.556, 12.6], [8.313, 3.641, 7.965], [7.659, 10.006, 12.886], [8.976, 9.73, 11.942], [0.012, 2.103, 7.99], [10.372, 7.105, 9.646], [4.516, 6.73, 7.436], [3.172, 1.799, 6.117], [5.078, 5.465, 5.371], [3.427, 1.845, 7.728], [0.098, 2.82, 12.816], [9.925, 3.102, 10.314], [3.462, 0.288, 5.56], [4.916, 3.97, 7.683], [3.378, 1.317, 14.998], [6.228, 10.394, 10.455], [9.313, 2.744, 8.858], [0.836, 4.288, 12.858], [0.502, 9.185, 8.298], [1.238, 6.084, 19.415], [4.349, 4.228, 21.87], [1.872, 2.473, 23.628], [4.681, 5.978, 23.682], [9.931, 2.47, 23.682], [1.872, 5.975, 23.628], [9.354, 8.448, 15.215], [0.274, 8.67, 16.724], [3.238, 9.475, 22.155], [7.121, 9.476, 23.626], [5.826, 7.724, 23.256], [0.575, 4.22, 23.257], [4.349, 0.726, 21.871], [1.821, 7.725, 21.669], [0.574, 7.721, 23.256], [0.342, 1.657, 18.936], [4.315, 2.421, 20.208], [0.577, 0.721, 23.257], [8.489, 9.474, 22.154], [7.641, 5.649, 16.43], [3.818, 6.012, 20.01], [9.601, 0.722, 21.87], [3.449, 2.483, 16.588], [7.071, 7.721, 21.669], [1.899, 8.507, 18.198], [1.872, 9.473, 23.628], [8.229, 9.3, 20.051], [7.123, 5.976, 23.629], [7.041, 8.28, 17.394], [3.272, 9.68, 20.02], [4.886, 4.3, 19.544], [3.481, 3.959, 18.202], [9.203, 10.353, 17.565], [7.152, 7.696, 19.337], [8.121, 4.242, 18.9], [3.238, 5.977, 22.155], [5.824, 0.724, 23.257], [4.68, 9.474, 23.681], [7.119, 2.473, 23.626], [0.017, 7.516, 19.78], [3.684, 7.68, 18.879], [9.932, 5.972, 23.679], [1.821, 4.224, 21.672], [9.723, 7.58, 17.97], [8.488, 2.471, 22.156], [8.489, 5.972, 22.154], [4.678, 2.477, 23.683], [6.203, 1.521, 16.633], [8.57, 2.651, 20.108], [0.193, 9.633, 19.826], [9.599, 4.22, 21.871], [6.451, 5.684, 19.143], [3.238, 2.476, 22.154], [7.071, 0.723, 21.67], [8.339, 2.242, 17.72], [5.824, 4.225, 23.258], [4.876, 0.561, 19.643], [7.069, 4.226, 21.672], [5.388, 8.677, 19.402], [1.821, 0.726, 21.67], [9.6, 7.723, 21.867], [10.248, 1.776, 16.841], [6.452, 8.586, 14.77], [8.769, 6.196, 20.009], [1.706, 0.016, 18.875], [1.104, 7.056, 15.904], [4.35, 7.726, 21.868], [9.931, 9.472, 23.681], [8.92, 0.658, 19.397], [3.595, 0.965, 18.14], [6.208, 6.936, 16.089], [6.332, 3.242, 18.413], [7.464, 10.212, 16.232], [9.891, 4.414, 17.934], [6.828, 1.968, 17.8], [9.492, 3.24, 15.376], [4.972, 4.5, 14.522], [4.412, 7.096, 17.112], [2.755, 6.317, 14.713], [1.072, 4.918, 14.312], [5.098, 10.447, 13.566], [3.956, 4.058, 15.334], [1.525, 2.854, 16.84], [8.914, 6.674, 13.697], [8.808, 2.225, 14.753], [1.324, 4.031, 18.982], [10.362, 5.302, 12.036], [9.773, 5.446, 15.932], [9.137, 0.972, 15.239], [6.757, 0.823, 18.848], [9.376, 7.984, 13.941], [5.165, 5.877, 14.575]]}, "structure_after_r2SCAN": {"cell_angstrom": [10.5, 10.5, 29.0], "elements": "Si Si O O O O Si Si O Si Si Si O O Si O O O O O Si Si Si O Si Si O O Si Si O Si O O O O O Si Si O O O O O O O O O O O Si O Si O O O Si O O O Si O O O O O O O O Si Si O O O O O O O O Hf Hf O Hf Hf O O Hf O O Hf Hf O O O Hf O O O O O O O Hf O O Hf Hf Hf Hf O O Hf Hf O O O Hf Hf O O O O O O Hf O O Hf Hf O O O O Hf O O Hf O O O Hf O Hf O Y O B O B O Y O O O O O B Y O Y O O B O", "tags": "01010001011101111101010101100000111011110001101110110101101000011001101012222211222222211221121212121111111222211221222111212212121221111122111111111111111111111111", "positions_angstrom": [[0.085, 1.847, 6.389], [1.085, 8.184, 9.442], [5.733, 1.923, 9.051], [1.608, 1.84, 10.832], [9.48, 2.924, 5.758], [9.494, 8.159, 6.329], [8.336, 3.964, 6.384], [2.615, 9.009, 11.977], [6.788, 7.422, 6.099], [2.877, 2.769, 11.27], [6.828, 1.4, 10.067], [3.731, 0.746, 13.378], [6.843, 3.628, 5.81], [2.884, 7.661, 12.802], [5.305, 9.128, 10.659], [2.351, 4.123, 12.018], [5.928, 8.359, 11.958], [9.802, 0.693, 11.588], [8.656, 5.58, 6.28], [3.827, 9.618, 11.044], [0.212, 9.227, 6.68], [0.096, 2.076, 11.354], [4.4, 2.756, 8.656], [7.88, 2.353, 13.735], [8.275, 7.118, 6.761], [8.847, 7.548, 9.803], [1.418, 8.906, 10.85], [4.267, 8.167, 5.317], [3.259, 9.254, 6.068], [3.869, 7.798, 8.436], [1.657, 8.867, 5.956], [5.261, 3.991, 6.071], [5.676, 3.715, 13.404], [8.279, 6.608, 10.99], [1.232, 0.285, 16.573], [4.216, 2.88, 5.446], [2.476, 10.236, 13.06], [6.306, 9.334, 13.182], [8.92, 5.813, 12.23], [3.66, 3.293, 9.966], [1.594, 2.156, 5.84], [10.28, 0.24, 6.193], [2.362, 7.375, 8.864], [5.054, 8.017, 9.524], [9.885, 8.682, 12.673], [8.092, 7.309, 8.381], [8.268, 1.508, 9.329], [3.825, 1.878, 12.211], [6.817, 2.36, 11.389], [3.715, 9.208, 7.638], [7.054, 3.261, 12.709], [8.742, 9.08, 10.377], [5.203, 6.975, 5.996], [7.948, 4.576, 12.457], [8.313, 3.641, 7.965], [7.731, 10.045, 12.775], [9.044, 9.787, 11.819], [0.012, 2.103, 7.99], [10.396, 7.111, 9.634], [4.516, 6.73, 7.436], [3.172, 1.799, 6.117], [5.078, 5.465, 5.371], [3.427, 1.845, 7.728], [0.209, 2.89, 12.757], [9.911, 3.148, 10.3], [3.462, 0.288, 5.56], [4.916, 3.97, 7.683], [3.499, 1.405, 14.804], [6.31, 10.37, 10.35], [9.313, 2.744, 8.858], [0.946, 4.362, 12.811], [0.502, 9.185, 8.298], [1.493, 6.257, 18.936], [4.495, 4.304, 21.471], [2.019, 2.548, 23.229], [4.828, 6.053, 23.283], [10.078, 2.546, 23.284], [2.019, 6.051, 23.23], [9.353, 8.663, 14.994], [0.392, 8.902, 16.389], [3.385, 9.55, 21.756], [7.268, 9.552, 23.228], [5.973, 7.799, 22.858], [0.721, 4.295, 22.859], [4.495, 0.801, 21.472], [1.968, 7.801, 21.27], [0.72, 7.797, 22.857], [0.464, 1.752, 18.636], [4.522, 2.488, 19.846], [0.724, 0.796, 22.859], [8.636, 9.549, 21.756], [7.86, 5.626, 16.455], [3.963, 6.095, 19.668], [9.748, 0.798, 21.471], [3.694, 2.604, 16.338], [7.218, 7.797, 21.27], [2.059, 8.665, 17.781], [2.019, 9.548, 23.229], [8.373, 9.402, 19.673], [7.269, 6.052, 23.23], [7.214, 8.38, 17.096], [3.401, 9.738, 19.657], [5.071, 4.399, 19.257], [3.671, 4.071, 17.923], [9.342, 10.45, 17.227], [7.263, 7.81, 19.03], [8.236, 4.415, 18.387], [3.384, 6.052, 21.756], [5.97, 0.799, 22.858], [4.827, 9.549, 23.283], [7.266, 2.548, 23.228], [0.17, 7.605, 19.372], [3.754, 7.766, 18.542], [10.078, 6.047, 23.281], [1.968, 4.3, 21.273], [9.927, 7.617, 17.551], [8.634, 2.546, 21.757], [8.635, 6.047, 21.756], [4.825, 2.553, 23.284], [6.22, 1.701, 16.281], [8.666, 2.748, 19.711], [0.35, 9.675, 19.444], [9.745, 4.295, 21.472], [6.551, 5.834, 18.786], [3.385, 2.552, 21.756], [7.218, 0.799, 21.272], [8.421, 2.359, 17.309], [5.97, 4.301, 22.86], [5.038, 0.611, 19.282], [7.215, 4.301, 21.273], [5.496, 8.77, 19.026], [1.968, 0.802, 21.271], [9.746, 7.798, 21.469], [10.441, 2.012, 16.56], [6.536, 8.6, 14.606], [8.932, 6.27, 19.599], [1.845, 0.145, 18.544], [1.212, 7.324, 15.481], [4.496, 7.801, 21.469], [10.078, 9.547, 23.283], [9.027, 0.791, 19.032], [3.735, 1.049, 17.836], [6.397, 6.951, 15.935], [6.448, 3.371, 18.058], [7.625, 10.372, 15.897], [10.136, 4.393, 17.617], [6.916, 2.115, 17.424], [9.618, 3.448, 15.099], [5.131, 4.599, 14.291], [4.524, 7.162, 16.777], [2.96, 6.439, 14.573], [1.251, 5.005, 14.242], [5.185, 10.475, 13.411], [4.071, 4.236, 15.086], [1.759, 2.978, 16.592], [8.972, 6.717, 13.664], [8.986, 2.38, 14.518], [1.538, 4.141, 18.703], [10.453, 5.379, 12.01], [10.03, 5.637, 15.772], [9.408, 1.141, 14.959], [6.879, 0.915, 18.427], [9.413, 8.056, 13.791], [5.466, 5.937, 14.364]]}, "run_times": ["melt and quench of 2 cells with the learned potential PET-MAD, 64 runs (164 atoms): 2,114 to 5,485 s each on 4 vCPUs (AMD EPYC, Intel Xeon).", "r²SCAN relaxation, 128 runs (164 atoms): 118 to 1,173 s each on 16 vCPUs (AMD EPYC, Intel Xeon).", "HSE06 single point, 4 runs (164 atoms): 602 to 1,145 s each on 16 vCPUs (Intel Xeon)."]}